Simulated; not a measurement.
{"formula": "SrCaLa2", "space_group": "P4mm", "property": "a calculation that gave no result", "of": {"calculation": "the spins' linear response", "settings": {"transition": "Néel", "functional": "r2SCAN"}}, "method": {"name": "the spins' linear response, for the crystal as relaxed in r²SCAN", "program": "dft"}, "notes": ["The remaining notes are on the crystal's structure and ground state.", "r²SCAN can give a metal moments that are too large, or that the real one lacks, and can choose the wrong order."], "caution": "The crystal's structure or ground state is in some doubt; see the notes after the results.", "structure": {"cell": {"a": 3.887, "c": 11.481}, "sites": [["Sr", "1a", 0, 0, 0], ["Ca", "1b", 0.5, 0.5, 0.2742], ["La", "1a", 0, 0, 0.5153], ["La", "1b", 0.5, 0.5, 0.7271]], "relaxed_in": "r²SCAN", "starting_structure": "a calculated one from the Alexandria database"}, "ground_state": {"method": "r²SCAN", "program": "dft", "energy_above_hull_meV_per_atom": 50, "magnetic_order": "antiferromagnetic"}, "notes_on_the_results": {"notes": ["The calculation in r²SCAN gave no ordering temperature. In this calculation the moments die, so there is nothing to couple.", "The remaining notes are on the crystal's structure and ground state.", "Relaxing the crystal in its magnetic order failed or led to another order, so its structure is not its own minimum."]}, "run_times": {"this_calculation": ["r²SCAN single point (8 atoms, 48 k-points, spin-polarised, light settings): 35 s on 4 vCPUs (Intel Xeon)."]}}